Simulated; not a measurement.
{"formula": "C16H40As2N2Se6", "space_group": "P-1", "property": "electric field gradients and quadrupole couplings", "method": {"name": "r²SCAN+rVV10", "program": "dft", "known_error": "In our tests on 74 crystals, 83 quadrupole couplings of various elements lay typically 10% from the measured ones, and within 25% four times in five, though small ones can be far off."}, "notes": ["The gradients are for atoms at rest. Vzz is the tensor's principal value of largest size. A coupling is the size of eQVzz/h, for the isotope's tabulated quadrupole moment Q (Stone, IAEA, INDC(NDS)-0833, 2021). A site's number counts its element's sites in the structure's order.", "Our tests had no ²H, and no ¹⁴N in a molecule. Where water or a CH₃, NH₃ or NH₄ group turns, a measured coupling is an average, and can be far smaller.", "The remaining notes are on the crystal's structure and ground state.", "In a crystal of molecules, the gap in r²SCAN+rVV10 was typically 35 to 45% narrower than by G₀W₀ in our tests."], "caution": "Some of these results are doubtful; see the notes after them.", "structure": {"cell": {"a": 7.413, "b": 8.302, "c": 12.759, "alpha": 98.34, "beta": 96.82, "gamma": 114.87}, "sites": [["C", "2i", 0.0033, 0.2017, 0.3271], ["C", "2i", 0.1201, 0.3551, 0.4252], ["C", "2i", 0.263, 0.9703, 0.8996], ["C", "2i", 0.2685, 0.707, 0.7147], ["C", "2i", 0.2976, 0.0975, 0.5763], ["C", "2i", 0.3165, 0.0202, 0.7943], ["C", "2i", 0.3183, 0.9332, 0.6024], ["C", "2i", 0.4888, 0.7551, 0.7556], ["H", "2i", 0.028, 0.0823, 0.333], ["H", "2i", 0.0529, 0.2463, 0.2547], ["H", "2i", 0.0748, 0.3204, 0.5004], ["H", "2i", 0.1116, 0.4803, 0.415], ["H", "2i", 0.102, 0.9231, 0.9004], ["H", "2i", 0.1423, 0.0809, 0.5672], ["H", "2i", 0.1749, 0.6435, 0.7707], ["H", "2i", 0.2103, 0.6096, 0.6374], ["H", "2i", 0.2491, 0.8187, 0.5329], ["H", "2i", 0.2796, 0.3833, 0.433], ["H", "2i", 0.2657, 0.1203, 0.7756], ["H", "2i", 0.307, 0.8677, 0.9214], ["H", "2i", 0.3454, 0.0948, 0.9622], ["H", "2i", 0.3953, 0.2211, 0.6371], ["H", "2i", 0.3443, 0.1153, 0.4992], ["H", "2i", 0.411, 0.1778, 0.297], ["H", "2i", 0.4799, 0.0792, 0.7987], ["H", "2i", 0.452, 0.1591, 0.1632], ["H", "2i", 0.479, 0.9683, 0.6249], ["H", "2i", 0.4969, 0.6278, 0.76], ["As", "2i", 0.1037, 0.7428, 0.1283], ["N", "2i", 0.2247, 0.8644, 0.6959], ["Se", "2i", 0.0954, 0.7758, 0.3092], ["Se", "2i", 0.2312, 0.5158, 0.1278], ["Se", "2i", 0.2557, 0.4484, 0.9454]], "relaxed_in": "r²SCAN+rVV10", "starting_structure": "a measured one from the Crystallography Open Database"}, "values": {"sites": {"C1": {"Vzz_1e21_V_per_m2": 4.08, "asymmetry": 0.27}, "C2": {"Vzz_1e21_V_per_m2": 0.93, "asymmetry": 0.49}, "C3": {"Vzz_1e21_V_per_m2": 0.98, "asymmetry": 0.14}, "C4": {"Vzz_1e21_V_per_m2": 4.0, "asymmetry": 0.18}, "C5": {"Vzz_1e21_V_per_m2": 0.99, "asymmetry": 0.13}, "C6": {"Vzz_1e21_V_per_m2": 4.1, "asymmetry": 0.15}, "C7": {"Vzz_1e21_V_per_m2": 3.99, "asymmetry": 0.23}, "C8": {"Vzz_1e21_V_per_m2": 0.98, "asymmetry": 0.1}, "H1": {"Vzz_1e21_V_per_m2": 2.52, "asymmetry": 0.09, "isotope": "2H", "quadrupole_coupling_size_MHz": 0.174, "highest_NQR_line_MHz": 0.134}, "H2": {"Vzz_1e21_V_per_m2": 2.63, "asymmetry": 0.08, "isotope": "2H", "quadrupole_coupling_size_MHz": 0.182, "highest_NQR_line_MHz": 0.14}, "H3": {"Vzz_1e21_V_per_m2": 2.73, "asymmetry": 0.03, "isotope": "2H", "quadrupole_coupling_size_MHz": 0.188, "highest_NQR_line_MHz": 0.143}, "H4": {"Vzz_1e21_V_per_m2": 2.69, "asymmetry": 0.03, "isotope": "2H", "quadrupole_coupling_size_MHz": 0.186, "highest_NQR_line_MHz": 0.141}, "H5": {"Vzz_1e21_V_per_m2": 2.8, "asymmetry": 0.04, "isotope": "2H", "quadrupole_coupling_size_MHz": 0.193, "highest_NQR_line_MHz": 0.147}, "H6": {"Vzz_1e21_V_per_m2": 2.8, "asymmetry": 0.05, "isotope": "2H", "quadrupole_coupling_size_MHz": 0.193, "highest_NQR_line_MHz": 0.147}, "H7": {"Vzz_1e21_V_per_m2": 2.62, "asymmetry": 0.08, "isotope": "2H", "quadrupole_coupling_size_MHz": 0.181, "highest_NQR_line_MHz": 0.14}, "H8": {"Vzz_1e21_V_per_m2": 2.74, "asymmetry": 0.08, "isotope": "2H", "quadrupole_coupling_size_MHz": 0.189, "highest_NQR_line_MHz": 0.146}, "H9": {"Vzz_1e21_V_per_m2": 2.67, "asymmetry": 0.07, "isotope": "2H", "quadrupole_coupling_size_MHz": 0.185, "highest_NQR_line_MHz": 0.142}, "H10": {"Vzz_1e21_V_per_m2": 2.81, "asymmetry": 0.04, "isotope": "2H", "quadrupole_coupling_size_MHz": 0.194, "highest_NQR_line_MHz": 0.148}, "H11": {"Vzz_1e21_V_per_m2": 2.63, "asymmetry": 0.07, "isotope": "2H", "quadrupole_coupling_size_MHz": 0.182, "highest_NQR_line_MHz": 0.14}, "H12": {"Vzz_1e21_V_per_m2": 2.77, "asymmetry": 0.04, "isotope": "2H", "quadrupole_coupling_size_MHz": 0.192, "highest_NQR_line_MHz": 0.146}, "H13": {"Vzz_1e21_V_per_m2": 2.77, "asymmetry": 0.03, "isotope": "2H", "quadrupole_coupling_size_MHz": 0.192, "highest_NQR_line_MHz": 0.145}, "H14": {"Vzz_1e21_V_per_m2": 2.77, "asymmetry": 0.04, "isotope": "2H", "quadrupole_coupling_size_MHz": 0.192, "highest_NQR_line_MHz": 0.145}, "H15": {"Vzz_1e21_V_per_m2": 2.82, "asymmetry": 0.04, "isotope": "2H", "quadrupole_coupling_size_MHz": 0.195, "highest_NQR_line_MHz": 0.148}, "H16": {"Vzz_1e21_V_per_m2": 2.77, "asymmetry": 0.04, "isotope": "2H", "quadrupole_coupling_size_MHz": 0.191, "highest_NQR_line_MHz": 0.145}, "H17": {"Vzz_1e21_V_per_m2": 2.7, "asymmetry": 0.08, "isotope": "2H", "quadrupole_coupling_size_MHz": 0.186, "highest_NQR_line_MHz": 0.144}, "H18": {"Vzz_1e21_V_per_m2": 2.81, "asymmetry": 0.04, "isotope": "2H", "quadrupole_coupling_size_MHz": 0.194, "highest_NQR_line_MHz": 0.147}, "H19": {"Vzz_1e21_V_per_m2": 2.57, "asymmetry": 0.08, "isotope": "2H", "quadrupole_coupling_size_MHz": 0.178, "highest_NQR_line_MHz": 0.137}, "H20": {"Vzz_1e21_V_per_m2": 2.76, "asymmetry": 0.03, "isotope": "2H", "quadrupole_coupling_size_MHz": 0.191, "highest_NQR_line_MHz": 0.144}, "As": {"Vzz_1e21_V_per_m2": -18.2, "asymmetry": 0.2, "Vzz_axis": "at 39° to its shortest bond (to Se)", "isotope": "75As", "quadrupole_coupling_size_MHz": 137, "highest_NQR_line_MHz": 68.8}, "N": {"Vzz_1e21_V_per_m2": 0.177, "asymmetry": 0.91, "isotope": "14N", "quadrupole_coupling_size_MHz": 0.088, "highest_NQR_line_MHz": 0.086}, "Se1": {"Vzz_1e21_V_per_m2": 43.2, "asymmetry": 0.12}, "Se2": {"Vzz_1e21_V_per_m2": -52.3, "asymmetry": 0.77}, "Se3": {"Vzz_1e21_V_per_m2": -51.8, "asymmetry": 0.68}}}, "ground_state": {"method": "r²SCAN+rVV10", "program": "dft", "energy_above_hull_meV_per_atom": 67, "magnetic_order": "none"}, "notes_on_the_results": {"notes": ["By Löwdin's projections, As's p orbital along the axis of Vzz holds 1.17 electrons, and the two across it 0.88 each on average. These counts move charge from anions to cations, so they compare only between sites with like neighbours, and to about 0.03 electron. In our tests such counts followed large changes of a gradient, but not always those of about 10%.", "Where the asymmetry is near 1, Vzz's sign and axis say little."]}, "run_times": {"this_property": ["r²SCAN+rVV10 single point with electric field gradients (66 atoms, 75 k-points): 33 s on 16 vCPUs (AMD EPYC).", "r²SCAN+rVV10 single point (66 atoms, 75 k-points): 68 s on 16 vCPUs (AMD EPYC).", "Together these used 27 vCPU-minutes."]}}